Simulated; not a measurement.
{"formula": "K2FeBr4", "space_group": "P-1", "property": "magnetic ground state among collinear orders", "method": {"name": "r²SCAN+U+rVV10 (U = 2.5 eV on Fe)", "program": "dft", "known_error": "On oxides and halides with a U in our tests, it told rightly whether a magnet has a net moment or is an antiferromagnet in 158 of 184, missed measured ordered moments by 0.3 μB on average, and gave an order to 10 of 11 that really have none. Its competing phases and elements may have used any of our builds. Put on one zero, their energies agreed within 0.13 meV per atom in nine of ten, but about one magnetic run in fifty ended in another state."}, "notes": ["The moments are spins alone, and a site's is that within a sphere whose radius is about 0.4 of its atom's shortest bond.", "A label such as Br4 counts that element's sites, in the structure's order.", "In our tests on five chlorides and bromides, the gap in r²SCAN with a U was up to 1.5 eV too narrow.", "With a U, an order of the d orbitals can distort a crystal far more than it really does."], "caution": "Some of these results are doubtful; see the notes after them.", "values": {"magnetic_order": "antiferromagnetic", "kind_of_order_is_decided_in_this_method": true, "net_moment_μB_per_formula_unit": 0.0, "site_moments_μB": {"Fe": [3.53, -3.53], "Br4": [0.04, -0.04], "Br3": [0.04, -0.04], "Br2": [0.03, -0.03], "Br1": [0.03, -0.03]}, "list_of_orders": [{"order": "the ground state's order (spins opposed in none of the Fe–Fe pairs at 5.68 Å, all at 5.73 Å, none at 6.53 Å, all at 6.55 Å and none at 6.67 Å)", "energy_meV_per_magnetic_atom": -0.9}, {"order": "spins opposed in none of the Fe–Fe pairs at 5.68 Å, all at 5.73 Å, all at 6.53 Å, none at 6.55 Å and all at 6.67 Å", "energy_meV_per_magnetic_atom": -0.8}, {"order": "spins opposed in none of the Fe–Fe pairs at 5.68 Å, all at 5.73 Å, all at 6.53 Å, none at 6.55 Å and none at 6.67 Å", "energy_meV_per_magnetic_atom": -0.8}, {"order": "spins opposed in none of the Fe–Fe pairs at 5.68 Å, all at 5.73 Å, none at 6.53 Å, all at 6.55 Å and all at 6.67 Å", "energy_meV_per_magnetic_atom": -0.8}, {"order": "spins opposed in all of the Fe–Fe pairs at 5.68 Å, none at 5.73 Å, all at 6.53 Å, none at 6.55 Å and all at 6.67 Å", "energy_meV_per_magnetic_atom": -0.7}, {"order": "parallel spins", "energy_meV_per_magnetic_atom": 0}]}, "structure": {"cell": {"a": 7.269, "b": 7.391, "c": 8.939, "alpha": 89.46, "beta": 71.49, "gamma": 89.14}, "sites": [["K", "2i", 0.2169, 0.2278, 0.446], ["K", "2i", 0.2576, 0.2667, 0.9351], ["Fe", "2i", 0.2319, 0.7489, 0.6971], ["Br", "2i", 0.002, 0.4963, 0.7448], ["Br", "2i", 0.0017, 0.9961, 0.2285], ["Br", "2i", 0.4099, 0.763, 0.4146], ["Br", "2i", 0.4185, 0.7349, 0.8805]], "relaxed_in": "r²SCAN+U+rVV10 (U = 2.5 eV on Fe)", "starting_structure": "a calculated one from the Alexandria database"}, "ground_state": {"method": "r²SCAN+U+rVV10", "program": "dft", "energy_above_hull_meV_per_atom": 29}, "notes_on_the_results": {"notes": ["By their coarse meshes of k-points, the list's energies can be several meV off.", "The lowest orders that were compared lie within 1 meV per magnetic atom of each other, so in this method the crystal would order only below about 10 K, if at all, unless other pairs of spins couple more strongly.", "The crystal's relaxation began in space group P2_1/m with 14 atoms in the primitive cell, and didn't keep that symmetry.", "Spins are parallel out to 5.68 Å, and opposed in all of the Fe–Fe pairs at 5.73 Å and in none at 6.53 Å. The spins form (111) layers 1.7 to 3.2 Å apart, two up and two down.", "This is the lowest state found from 17 collinear starts. The list's distances and energies, per Fe, are from rougher runs with fewer k-points, on the structure relaxed from parallel spins. With the full k-points, and relaxed only where that promised a gain, this state lies 0.8 meV per Fe below parallel spins. Relaxing this order promised next to no gain, so its structure is the one to which the parallel start relaxed. The list leaves out further states, from −0.7 up.", "The electrons with a U may settle in several states, and this is the lowest that a search found in this cell. The orbitals with a U have less symmetry than the starting structure, and the atoms were free to follow."]}}